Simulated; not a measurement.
{"formula": "La2SnO2S3", "space_group": "Pnma", "property": "Seebeck coefficient against doping and temperature", "of": {"carriers": "electrons"}, "method": {"name": "Boltzmann equation at a constant relaxation time, on HSE06's bands with spin–orbit coupling, as our own script fitted them to its levels and r²SCAN's", "program": "The DFT code and BoltzTraP2 26.3.1", "known_error": "In our only tests with gaps over 1 eV in r²SCAN, on three oxides and TiCoSb, whose gaps reach 2.2 eV, it fell short of all 14 measured coefficients, typically by a third. Our checks add no k-points between the lines that a note describes, so a value can occasionally be off by several times what they show, above all where many bands cross near an edge, as in a supercell."}, "notes": ["Each mass is that of one parabolic band with as many electrons and the same conductivity or Seebeck coefficient.", "The values without an axis are for grains of all orientations side by side.", "While one sign of carrier conducts, the coefficient depends on how the relaxation time changes with energy, and not on its length. The second set of values has scattering in proportion to the density of states, which in doped crystals missed measurements by more, nearly always falling short, and sometimes had the wrong sign.", "Doping only moves the Fermi level in the static crystal's bands, which is crude at 10²¹ per cm³. Phonon drag and polarons are left out, and whether the crystal can be so doped or so heated isn't calculated.", "The remaining notes are on the crystal's structure and ground state.", "The gap in r²SCAN is typically 20 to 30% too narrow, by our tests."], "values": {"net_doping_per_cm3": [1e+18, 1e+19, 1e+20, 1e+21], "seebeck_coefficient_microvolt_per_K": {"300 K": [-418, -227, -76, -48], "600 K": [-518, -323, -150, -93], "900 K": [-602, -406, -226, -124]}, "seebeck_coefficient_with_scattering_by_density_of_states_microvolt_per_K": {"300 K": [-363, -174, -29, 25], "600 K": [-449, -253, -73, 24], "900 K": [-511, -313, -125, 2]}, "seebeck_coefficient_by_axis_microvolt_per_K": {"a": {"300 K": [-420, -230, -82, -51], "600 K": [-528, -333, -164, -100], "900 K": [-619, -422, -243, -134]}, "b": {"300 K": [-411, -220, null, null], "600 K": [-494, -298, null, null], "900 K": [null, null, null, null]}, "c": {"300 K": [-423, -232, -83, -65], "600 K": [-532, -337, -168, -113], "900 K": [-627, -431, -252, -143]}}, "conductivity_over_relaxation_time_1e18_per_ohm_m_s": {"300 K": [0.045, 0.44, 3.6, 13], "600 K": [0.035, 0.34, 2.9, 13], "900 K": [0.025, 0.25, 2.2, 13]}, "conductivity_over_relaxation_time_by_axis_1e18_per_ohm_m_s": {"a": {"300 K": [0.045, 0.44, 3.7, 17], "600 K": [0.037, 0.36, 3.1, 18], "900 K": [0.028, 0.28, 2.5, 17]}, "b": {"300 K": [0.05, 0.49, 3.6, null], "600 K": [0.035, 0.34, null, null], "900 K": [null, null, null, null]}, "c": {"300 K": [0.04, 0.4, 3.4, 17], "600 K": [0.033, 0.33, 2.9, 18], "900 K": [0.026, 0.26, 2.4, 17]}}, "fermi_level_above_the_conduction_band_bottom_eV": {"300 K": [-0.06, 0.0, 0.12, 0.33], "600 K": [-0.19, -0.06, 0.08, 0.31], "900 K": [-0.35, -0.17, 0.02, 0.27]}, "conductivity_mass_in_electron_masses": {"300 K": [0.62, 0.64, 0.79, 2.2], "600 K": [0.81, 0.82, 0.99, 2.1], "900 K": [1.1, 1.1, 1.3, 2.2]}, "seebeck_mass_in_electron_masses": {"300 K": [0.56, 0.56, 0.57, 1.6], "600 K": [0.61, 0.61, 0.66, 1.7], "900 K": [0.78, 0.78, 0.86, 1.6]}, "highest_power_factor_over_relaxation_time_1e10_W_per_m_K2_s": {"300 K": 3.0, "600 K": 12, "900 K": 20}, "doping_at_that_power_factor_per_cm3": {"300 K": 1e+21, "600 K": 1e+21, "900 K": 1e+21}, "seebeck_coefficient_at_that_power_factor_microvolt_per_K": {"300 K": -48, "600 K": -93, "900 K": -124}, "with_a_coefficient_of_at_least_100_microvolt_per_K": {"highest_power_factor_over_relaxation_time_1e10_W_per_m_K2_s": {"300 K": 2.7, "600 K": null}, "doping_at_that_power_factor_per_cm3": {"300 K": 3e+19, "600 K": null}, "seebeck_coefficient_at_that_power_factor_microvolt_per_K": {"300 K": -148, "600 K": null}}, "gap_of_these_bands_eV": 2.79}, "structure": {"cell": {"a": 5.895, "b": 19.171, "c": 5.882}, "sites": [["La", "8d", 0.2479, 0.063, 0.0019], ["Sn", "4c", 0.3462, 0.25, 0.4294], ["O", "8d", 0.0007, 0.0004, 0.7487], ["S", "4c", 0.2573, 0.25, 0.0186], ["S", "8d", 0.2437, 0.1339, 0.5128]], "relaxed_in": "r²SCAN", "starting_structure": "a calculated one from the Materials Project"}, "ground_state": {"method": "r²SCAN", "program": "dft", "energy_above_hull_meV_per_atom": 0, "magnetic_order": "none"}, "notes_on_the_results": {"notes": ["The bands are r²SCAN's, corrected by a fit to HSE06's own levels at 34 k-points. Near the edges the fit misses a point that is left out of it by about 2 meV, on average.", "The bands have a gap of 2.79 eV, against a gap of 2.10 eV in r²SCAN with spin–orbit coupling. HSE06 places f bands only roughly, so these results would be unreliable if the narrow f bands of La lay near a band edge, which this calculation doesn't tell.", "The sums count the calculated bands' states within 1.2 eV of the band edges, with BoltzTraP2's limit on the Fermi function's argument (fd._FD_XMAX) set to 60. For the second set, our script finds the mean squared velocity at each energy in bins of 0.005 meV, on up to eight randomly shifted k-meshes.", "BoltzTraP2 interpolated the bands from 225 k-points that symmetry leaves distinct, and misses further points near the edges by about 3 meV. The crystal's lattice planes lie up to 19.2 Å apart, so each k-point near a band edge was put on a line of 16 across the zone, at right angles to those planes. As a check, the sums were repeated with lines of half as many, and with a Fourier series that is smoother from one line to the next, each time with other random shifts. That changes the given tables of Seebeck coefficients and conductivities by 5% or less, with a coefficient's size taken as at least 86 μV/K and at most 500. Any that it changes by over 5%, or doesn't give, is null, as is an axis's coefficient wherever its conductivity is. So is any mass or power factor that rests on one, or itself changes by over 10%, or whose best doping isn't settled.", "The highest power factor is sought among the dopings of 10¹⁷ to 10²¹ per cm³ that give the coefficient the carriers' own sign, and leave the Fermi level within 0.5 eV of the gap. At 300, 600 and 900 K it is still rising at one of those limits. At 300 and 600 K its coefficient is under 100 μV/K in size, so the carriers' own conduction of heat would leave a poor thermoelectric."]}, "run_times": {"this_property": ["r²SCAN+SOC single point with band energies, 4 runs (32 atoms, 16 k-points): from 27 s (bands at 8 k-points) to 2.3 min (bands at 41 k-points) on 16 vCPUs (AMD EPYC), summing to 4.5 min.", "Gaussian-process model of a hybrid's correction to the bands, 3 runs: 1 s each on 4 vCPUs (Intel Xeon), summing to 3 s.", "HSE06+SOC single point with band energies, 5 runs (32 atoms, 9 k-points, bands at 6 k-points, light settings): 1.8 to 2.9 min each on 32 vCPUs, summing to 13 min.", "r²SCAN+SOC single point with band energies, 4 runs (32 atoms, 16 k-points): from 4.5 min to 5.6 min (both of those: bands at 47 k-points) on 16 vCPUs (Intel Xeon), summing to 19 min.", "BoltzTraP2, band interpolation and Boltzmann transport, 3 runs (32 atoms, 21 bands): from 12 s (124 irreducible k-points) to 26 s (225 irreducible k-points) on 4 vCPUs (AMD EPYC), summing to 61 s.", "Together these used 13 vCPU-hours."]}}